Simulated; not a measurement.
{"formula": "Mn3O4", "space_group": "Pbcm", "property": "phonon spectrum", "method": {"name": "harmonic phonons by finite displacements in r²SCAN+U", "program": "The DFT code for the forces and phonopy 4.13 for the interpolation, with our own scripts for the force constants and sums", "known_error": "In our tests of r²SCAN on magnetic insulators, mostly with a U, the highest optical frequency at Γ, without any longitudinal shift, was typically 1% from the measured one and at worst 35% (17 crystals), and the entropy, which lacks the spins' part, up to 22% too low (4)."}, "notes": ["The force constants are from frozen waves at 12 distinct wavevectors, on a superlattice that is at least 12 Å across.", "The LO–TO splitting is from Born charges and ε∞ found by perturbation theory with PBEsol+U, on the crystal as relaxed in PBEsol+U, with a U of 3.9 eV on Mn, so the longitudinal modes and the highest frequency are less sure than the rest.", "The optical frequencies at Γ are without the shift of the longitudinal modes.", "The sums over the modes are given whether or not the crystal survives to each temperature, and leave out anharmonicity, thermal expansion and the spins' part.", "An instability between the calculated wavevectors could be missed, as could a weak one to a uniform strain.", "The Debye temperature is that of a Debye spectrum with the same mean frequency, and can lie far from the usual one, which rests on the sound waves.", "The dispersion's lines are in the reciprocal axes of the conventional cell, and run from Γ up to the wave that doubles the primitive cell. A point with * is interpolated, which is least sure for the lowest branches, and can make a real mode imaginary. At ζ = 0 the longitudinal modes have their shift for that direction.", "Wavevectors q are in the reciprocal axes of the conventional cell.", "The remaining notes are on the crystal's structure and ground state.", "The measured crystal that matches it was made under high pressure, and may be only metastable at normal pressure.", "A real form can lie above another if it is made at high pressure or temperature. DFT can also misrank two forms, as r²SCAN puts rutile above anatase, and hcp Co above bcc.", "In our tests on oxides of divalent Mn or Ni, the gap in r²SCAN with a U was mostly too narrow, by up to 1.8 eV.", "r²SCAN+U can choose the wrong magnetic order, or give one to a crystal that really has none."], "values": {"has_imaginary_modes": false, "highest_frequency_cm-1": 675, "optical_frequencies_at_gamma_cm-1": [64, 90, 93, 99, 101, 105, 105, 110, 123, 132, 136, 140, 143, 148, 156, 157, 160, 163, 166, 171, 181, 198, 205, 213, 219, 224, 226, 239, 248, 251, 253, 257, 257, 258, 261, 278, 281, 285, 302, 309, 317, 326, 326, 327, 328, 334, 360, 363, 367, 395, 406, 414, 418, 422, 433, 455, 463, 465, 469, 470, 475, 485, 486, 500, 516, 521, 523, 524, 533, 536, 553, 572, 591, 593, 601, 620, 629, 630, 632, 633, 649], "highest_longitudinal_frequency_at_gamma_cm-1": 668, "frequencies_at_zone_boundary_cm-1": {"q = (0, 0, 1/2)": [40, 40, 66, 66, 93, 93, 105, 105, 116, 116, 123, 123, 128, 128, 135, 135, 150, 150, 162, 162, 166, 166, 173, 173, 205, 205, 228, 228, 230, 230, 241, 241, 251, 251, 256, 256, 258, 258, 275, 275, 295, 295, 316, 316, 324, 324, 329, 329, 344, 344, 357, 357, 403, 403, 410, 410, 439, 439, 447, 447, 466, 466, 470, 470, 494, 494, 508, 508, 533, 533, 537, 537, 569, 569, 586, 586, 603, 603, 605, 605, 642, 642, 675, 675], "q = (0, 1/2, 0)": [55, 55, 67, 67, 84, 84, 105, 105, 114, 114, 119, 119, 125, 125, 135, 135, 142, 142, 156, 156, 160, 160, 181, 181, 203, 203, 210, 210, 223, 223, 241, 241, 258, 258, 262, 262, 263, 263, 283, 283, 298, 298, 312, 312, 326, 326, 330, 330, 347, 347, 364, 364, 410, 410, 412, 412, 431, 431, 453, 453, 468, 468, 486, 486, 492, 492, 508, 508, 524, 524, 539, 539, 559, 559, 601, 601, 607, 607, 613, 613, 642, 642, 644, 644], "q = (0, 1/2, 1/2)": [67, 67, 67, 67, 89, 89, 89, 89, 124, 124, 124, 124, 137, 137, 137, 137, 152, 152, 152, 152, 175, 175, 175, 175, 198, 198, 198, 198, 233, 233, 233, 233, 255, 255, 255, 255, 270, 270, 270, 270, 311, 311, 311, 311, 327, 327, 327, 327, 350, 350, 350, 350, 413, 413, 413, 413, 440, 440, 440, 440, 478, 478, 478, 478, 506, 506, 506, 506, 524, 524, 524, 524, 581, 581, 581, 581, 602, 602, 602, 602, 654, 654, 654, 654], "q = (1/2, 0, 0)": [94, 101, 112, 118, 129, 130, 139, 142, 150, 153, 156, 165, 168, 178, 193, 195, 196, 198, 200, 202, 206, 210, 213, 216, 218, 230, 244, 247, 250, 253, 258, 268, 275, 275, 285, 300, 301, 304, 307, 314, 324, 326, 327, 330, 334, 348, 348, 358, 411, 413, 414, 418, 419, 433, 435, 435, 448, 455, 456, 463, 485, 491, 492, 499, 499, 501, 509, 518, 518, 533, 535, 536, 539, 540, 555, 563, 577, 579, 583, 586, 590, 594, 596, 606], "q = (1/2, 1/2, 0)": [97, 97, 114, 114, 132, 132, 136, 136, 145, 145, 171, 171, 177, 177, 185, 185, 196, 196, 202, 202, 210, 210, 218, 218, 228, 228, 240, 240, 253, 253, 256, 256, 282, 282, 288, 288, 299, 299, 302, 302, 319, 319, 336, 336, 349, 349, 354, 354, 406, 406, 420, 420, 429, 429, 444, 444, 451, 451, 456, 456, 482, 482, 493, 493, 499, 499, 513, 513, 530, 530, 531, 531, 545, 545, 559, 559, 579, 579, 582, 582, 594, 594, 600, 600], "q = (1/2, 0, 1/2)": [106, 106, 108, 108, 134, 134, 136, 136, 158, 158, 165, 165, 167, 167, 188, 188, 193, 193, 208, 208, 211, 211, 216, 216, 242, 242, 245, 245, 254, 254, 267, 267, 270, 270, 273, 273, 296, 296, 310, 310, 325, 325, 328, 328, 342, 342, 346, 346, 415, 415, 415, 415, 425, 425, 435, 435, 460, 460, 471, 471, 479, 479, 484, 484, 506, 506, 516, 516, 525, 525, 533, 533, 555, 555, 557, 557, 576, 576, 588, 588, 593, 593, 593, 593], "q = (1/2, 1/2, 1/2)": [106, 106, 106, 106, 135, 135, 135, 135, 161, 161, 161, 161, 178, 178, 178, 178, 199, 199, 199, 199, 223, 223, 223, 223, 234, 234, 234, 234, 258, 258, 258, 258, 276, 276, 276, 276, 298, 298, 298, 298, 324, 324, 324, 324, 349, 349, 349, 349, 413, 413, 413, 413, 438, 438, 438, 438, 466, 466, 466, 466, 472, 472, 472, 472, 509, 509, 509, 509, 534, 534, 534, 534, 557, 557, 557, 557, 581, 581, 581, 581, 594, 594, 594, 594]}, "dispersion_cm-1": {"(ζ, 0, 0)": {"ζ = 0": [0, 0, 0, 64, 90, 93, 99, 101, 105, 105, 110, 123, 132, 138, 140, 146, 148, 156, 157, 160, 163, 166, 171, 181, 198, 205, 213, 219, 224, 229, 239, 247, 251, 253, 257, 257, 261, 278, 281, 282, 296, 302, 309, 317, 326, 326, 327, 334, 360, 363, 367, 387, 395, 406, 418, 422, 433, 440, 463, 465, 469, 470, 475, 485, 487, 494, 500, 516, 521, 523, 524, 533, 536, 553, 572, 591, 598, 601, 620, 630, 632, 633, 636, 649], "ζ = 1/4": [70, 85, 102, 109, 118, 122, 131, 137, 146, 147, 148, 151, 156, 161, 165, 166, 171, 179, 183, 185, 189, 190, 195, 196, 216, 218, 222, 224, 229, 232, 233, 248, 255, 275, 278, 279, 290, 296, 296, 307, 310, 313, 323, 333, 336, 343, 349, 353, 379, 380, 389, 399, 414, 423, 428, 436, 447, 451, 455, 460, 470, 479, 480, 493, 497, 500, 504, 509, 521, 525, 527, 536, 539, 546, 552, 582, 582, 593, 601, 604, 607, 610, 614, 626], "ζ = 1/2": [94, 101, 112, 118, 129, 130, 139, 142, 150, 153, 156, 165, 168, 178, 193, 195, 196, 198, 200, 202, 206, 210, 213, 216, 218, 230, 244, 247, 250, 253, 258, 268, 275, 275, 285, 300, 301, 304, 307, 314, 324, 326, 327, 330, 334, 348, 348, 358, 411, 413, 414, 418, 419, 433, 435, 435, 448, 455, 456, 463, 485, 491, 492, 499, 499, 501, 509, 518, 518, 533, 535, 536, 539, 540, 555, 563, 577, 579, 583, 586, 590, 594, 596, 606]}, "(0, ζ, 0)": {"ζ = 0": [0, 0, 0, 64, 90, 94, 99, 101, 105, 105, 110, 124, 132, 136, 140, 143, 148, 156, 157, 160, 163, 166, 171, 181, 205, 213, 218, 220, 224, 226, 239, 247, 251, 257, 257, 258, 261, 273, 278, 281, 285, 302, 309, 317, 326, 326, 328, 328, 334, 360, 363, 367, 395, 406, 415, 418, 422, 433, 455, 463, 468, 470, 475, 485, 487, 500, 516, 521, 523, 524, 533, 536, 548, 572, 591, 593, 601, 606, 620, 629, 630, 632, 640, 649], "ζ = 1/4*": [29, 35, 58, 70, 81, 93, 96, 100, 106, 106, 118, 125, 125, 128, 140, 144, 151, 154, 155, 158, 165, 169, 170, 175, 203, 210, 214, 216, 222, 223, 237, 246, 254, 258, 259, 260, 263, 269, 281, 285, 286, 305, 306, 316, 326, 327, 329, 333, 333, 358, 361, 367, 400, 409, 415, 416, 424, 434, 450, 464, 464, 472, 473, 487, 495, 498, 505, 517, 521, 529, 534, 539, 552, 567, 594, 599, 604, 609, 612, 621, 637, 640, 640, 648], "ζ = 1/2": [55, 55, 67, 67, 84, 84, 105, 105, 114, 114, 119, 119, 125, 125, 135, 135, 142, 142, 156, 156, 160, 160, 181, 181, 203, 203, 210, 210, 223, 223, 241, 241, 258, 258, 262, 262, 263, 263, 283, 283, 298, 298, 312, 312, 326, 326, 330, 330, 347, 347, 364, 364, 410, 410, 412, 412, 431, 431, 453, 453, 468, 468, 486, 486, 492, 492, 508, 508, 524, 524, 539, 539, 559, 559, 601, 601, 607, 607, 613, 613, 642, 642, 644, 644]}, "(0, 0, ζ)": {"ζ = 0": [0, 0, 0, 64, 93, 98, 99, 101, 105, 105, 110, 123, 132, 136, 140, 143, 148, 156, 157, 160, 166, 171, 181, 198, 205, 205, 217, 219, 224, 226, 239, 247, 251, 253, 257, 257, 258, 261, 278, 281, 285, 302, 317, 317, 326, 326, 327, 328, 334, 360, 363, 367, 395, 406, 415, 418, 422, 433, 455, 463, 465, 469, 470, 475, 485, 487, 510, 516, 521, 523, 524, 533, 553, 572, 575, 593, 601, 620, 629, 630, 632, 633, 649, 668], "ζ = 1/4*": [20, 35, 57, 68, 88, 93, 95, 104, 109, 109, 112, 121, 130, 135, 138, 145, 152, 154, 157, 161, 165, 166, 181, 186, 205, 207, 216, 219, 229, 229, 239, 245, 249, 254, 257, 257, 258, 267, 272, 280, 287, 301, 317, 317, 325, 326, 327, 332, 332, 355, 360, 362, 396, 408, 413, 413, 426, 438, 456, 457, 459, 466, 473, 474, 483, 493, 504, 517, 526, 527, 536, 537, 556, 574, 576, 589, 599, 614, 617, 618, 633, 642, 664, 672], "ζ = 1/2": [40, 40, 66, 66, 93, 93, 105, 105, 116, 116, 123, 123, 128, 128, 135, 135, 150, 150, 162, 162, 166, 166, 173, 173, 205, 205, 228, 228, 230, 230, 241, 241, 251, 251, 256, 256, 258, 258, 275, 275, 295, 295, 316, 316, 324, 324, 329, 329, 344, 344, 357, 357, 403, 403, 410, 410, 439, 439, 447, 447, 466, 466, 470, 470, 494, 494, 508, 508, 533, 533, 537, 537, 569, 569, 586, 586, 603, 603, 605, 605, 642, 642, 675, 675]}}, "density_of_states": {"bin_width_cm-1": 40, "percent_of_modes": [0, 1, 6, 10, 9, 9, 8, 8, 8, 2, 7, 7, 7, 7, 7, 4, 1]}, "mean_frequency_cm-1": 339, "mean_frequency_by_element_cm-1": {"Mn": 237, "O": 415}, "debye_temperature_of_the_mean_frequency_K": 650, "widest_gap_cm-1": 0, "zero_point_energy_meV_per_atom": 63.0, "vibrational_free_energy_meV_per_atom": {"50 K": 63, "100 K": 62, "200 K": 53, "298 K": 37, "600 K": -49, "1000 K": -219}, "vibrational_entropy_J_per_K_mol_atoms": {"50 K": 0.9, "100 K": 4.1, "200 K": 12.1, "298 K": 19.2, "600 K": 34.5, "1000 K": 46.7}, "isochoric_heat_capacity_J_per_K_mol_atoms": {"50 K": 2.4, "100 K": 7.7, "200 K": 15.6, "298 K": 19.6, "600 K": 23.4, "1000 K": 24.3}, "isochoric_specific_heat_at_298_K_J_per_g_K": 0.6, "mean_on_site_force_constant_N_per_m": {"Mn": 239, "O": 181}, "rms_displacement_along_one_axis_at_298_K_Å": {"Mn": 0.074, "O": 0.079}, "rms_displacement_along_one_axis_at_0_K_Å": {"Mn": 0.041, "O": 0.055}, "rms_displacement_by_axis_at_298_K_Å": {"Mn": {"a": 0.075, "b": 0.07, "c": 0.077}, "O": {"a": 0.084, "b": 0.076, "c": 0.077}}}, "measured": ["Measured on Mn3O4 (I41/amd): heat capacity 139.5 J/(mol K) (295.3 K).", "Measured on Mn3O4 (I41/amd): heat capacity 142 J/(mol K), or 20.29 J/(K·mol of atoms) (298.15 K, evaluated compilation).", "Measured on Mn3O4 (hausmannite, I41/amd): heat capacity 139.7 J/(mol K) (298 K).", "Measured on Mn3O4 (tetragonal spinel, I41/amd): highest zone-centre phonon 660 cm⁻¹ (single crystal, 300 K, Raman scattering).", "Measured on Mn3O4 (I41/amd): standard entropy 37.2 cal/(mol K) (298 K).", "Measured on Mn3O4 (tetragonal, I41/amd): standard entropy 154 J/(mol K), or 22 J/(K·mol of atoms) (298 K)."], "structure": {"cell": {"a": 3.026, "b": 9.818, "c": 9.613}, "sites": [["Mn", "4d", 0.1918, 0.1437, 0.25], ["Mn", "8e", 0.2952, 0.6156, 0.5694], ["O", "4c", 0.125, 0.25, 0], ["O", "4d", 0.3049, 0.7989, 0.25], ["O", "8e", 0.2966, 0.5297, 0.1117]], "relaxed_in": "r²SCAN+U (U = 1.7 eV on Mn)", "starting_structure": "a measured one from the Crystallography Open Database"}, "ground_state": {"method": "r²SCAN+U", "program": "dft", "energy_above_hull_meV_per_atom": 42, "magnetic_order": "antiferromagnetic"}, "notes_on_the_results": {"notes": ["The zone's boundary is listed only where a wave doubles the cell. The softest mode there has 70% of its kinetic energy on Mn and 30% on O, and moves the atoms mostly along a. O moves furthest.", "The spectrum has no gap wider than 6 cm⁻¹.", "The forces are those of its calculated antiferromagnetic order at 0 K.", "The remaining notes are on the crystal's structure and ground state.", "The crystal lies 42 meV per atom above another structure of this formula, a measured one (COD 9001963) in space group I4_1/amd."]}, "run_times": {"this_property": ["r²SCAN+U single point, 152 runs (spin-polarised): from 43 s (56 atoms, 64 k-points) to 7.8 min (112 atoms, 32 k-points) on 16 vCPUs, summing to 8.9 h.", "PBEsol+U single point, 2 runs (56 atoms, 16 k-points, spin-polarised): 32 to 40 s each on 4 vCPUs (AMD EPYC).", "PBEsol+U single point (56 atoms, 72 k-points, spin-polarised): 41 s on 16 vCPUs (AMD EPYC).", "PBEsol+U search for the lowest filling of the orbitals (56 atoms, 8 k-points, spin-polarised, light settings): 54 s on 4 vCPUs (AMD EPYC).", "PBEsol+U relaxation (56 atoms, 16 k-points, spin-polarised, 7 steps): 29 s on 16 vCPUs (AMD EPYC).", "PBEsol+U single point with band energies, 4 runs (56 atoms, 72 k-points, spin-polarised): from 27 s (bands at 4 k-points) to 81 s (bands at 54 k-points) on 16 vCPUs (AMD EPYC), summing to 3.3 min.", "PBEsol+U DFPT permittivity and Born charges with their ground state (56 atoms, 54 k-points, further k-points of its own for the field's response, spin-polarised): 2.9 min on 16 vCPUs (AMD EPYC).", "phonopy, phonon spectrum and thermal properties from given force constants (28 atoms): 12 s on 4 vCPUs (Intel Xeon).", "phonopy, phonon density of states from given force constants (28 atoms): 3 s on 4 vCPUs (Intel Xeon).", "phonopy, phonon dispersion from given force constants (28 atoms): 3 s on 4 vCPUs (Intel Xeon).", "Together these used 145 vCPU-hours."]}}